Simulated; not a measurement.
{"formula": "La2ZnAs4", "space_group": "P-4m2", "property": "relaxed structure and formation energy", "method": {"name": "r²SCAN", "program": "dft", "known_error": "On compounds other than oxides and halides in our tests, it missed measured formation enthalpies by 0.06 eV per atom and volumes by 1.6% on average. Its competing phases and elements may have used any of our builds. Put on one zero, their energies agreed within 0.13 meV per atom in nine of ten, but about one magnetic run in fifty ended in another state."}, "notes": ["A learned potential took the relaxation's first steps, and DFT finished it. No distortion of lower symmetry was looked for, except any that an order of spins or orbitals brings, so the crystal may be unstable against one.", "The hull is built from a list of measured and predicted phases of these elements, in the same method. Most of those were relaxed by a learned potential and then loosely by DFT, which in a few left the potential's cell as it was.", "The states at the Fermi level are averaged over about 0.1 eV.", "A label such as As1 counts that element's sites, in the structure's order.", "The formation energy is relative to double hcp La, hcp Zn and black As (not its usual form)."], "caution": "Some of these results are doubtful; see the notes after them.", "structure": {"cell": {"a": 4.013, "c": 10.417}, "sites": [["La", "2g", 0, 0.5, 0.2569], ["Zn", "1a", 0, 0, 0], ["As", "1c", 0.5, 0.5, 0.5], ["As", "1d", 0, 0, 0.5], ["As", "2g", 0, 0.5, 0.8556]], "relaxed_in": "r²SCAN", "before_relaxation": {"source": "a calculated one from the Alexandria database", "space_group": "P-4m2", "cell": {"a": 4.038, "c": 10.38}, "sites": [["La", "2g", 0, 0.5, 0.2587], ["Zn", "1a", 0, 0, 0], ["As", "1c", 0.5, 0.5, 0.5], ["As", "1d", 0, 0, 0.5], ["As", "2g", 0, 0.5, 0.8528]]}}, "values": {"formation_energy_eV_per_atom": -1.083, "energy_above_hull_meV_per_atom": 63, "cohesive_energy_eV_per_atom": 4.06, "band_gap_eV": 0.0, "states_at_fermi_level_per_eV_per_atom": 0.26, "unenhanced_sommerfeld_coefficient_mJ_per_K2_per_mol_of_atoms": 0.61, "density_g_per_cm3": 6.36, "volume_Å3_per_atom": 23.97, "magnetic_order": "none", "dimensions_of_bonding": 3, "is_polar": false, "nearest_neighbours_Å": {"Zn–As": 2.51, "As–As": 2.84, "La–As": 3.07}, "neighbours": {"La": "8 As (4 at 3.07 and 4 at 3.23 Å), 2 Zn at 3.34 Å and 4 La at 4.01 Å", "Zn": "4 As at 2.51 Å and 4 La at 3.34 Å [ZnAs₄ tetrahedron]", "As1": "4 As at 2.84 Å and 4 La at 3.23 Å", "As2": "4 As at 2.84 Å and 4 La at 3.23 Å", "As3": "2 Zn at 2.51 Å (106° apart) and 4 La at 3.07 Å"}, "lowest_mixture_of_other_formulas": [{"formula": "LaAs", "space_group": "Fm-3m", "share_of_atoms": 0.571, "formation_energy_eV_per_atom": -1.838, "structure_is_from": "the Materials Project"}, {"formula": "ZnAs2", "space_group": "P2_1/c", "share_of_atoms": 0.429, "formation_energy_eV_per_atom": -0.223, "structure_is_from": "the Materials Project"}], "energy_above_that_mixture_meV_per_atom": 63}, "notes_on_the_results": {"notes": ["Through its 8 As, La shares faces with 4 La, edges with 4 La and 2 Zn, and corners with 4 La and 4 Zn. Through its 4 As, Zn shares edges with 4 La, and corners with 8 La and 4 Zn (Zn–As–Zn 106°).", "Another structure of this formula, one from the Materials Project in space group I-4m2, lies 4 meV per atom above the crystal, which counts as a tie, and has nearly the same volume.", "The relaxed crystal is itself among the listed phases, one built by analogy with a form of La₂ZnSb₄.", "No lower state came from starting with parallel spins.", "It has no gap, as the valence and conduction bands overlap, by at least 0.66 eV."]}, "run_times": {"relaxation_and_ground_state": ["The learned potential PET-MAD, first guess at the structure, which DFT may not use (7 atoms): 7 s on 4 vCPUs (AMD EPYC).", "r²SCAN single point, 5 runs (7 atoms): from 13 s (196 k-points, light settings) to 32 s (576 k-points) on 4 vCPUs (Intel Xeon), summing to 1.9 min.", "r²SCAN relaxation (7 atoms, 256 k-points, 5 steps): 44 s on 4 vCPUs (Intel Xeon).", "r²SCAN single point with band energies, 3 runs (7 atoms, 256 k-points): from 23 s (bands at 7 k-points) to 38 s (bands at 148 k-points) on 4 vCPUs (Intel Xeon), summing to 88 s.", "r²SCAN single point with band energies (7 atoms, 256 k-points, bands at 414 k-points): 18 s on 16 vCPUs (Intel Xeon).", "Together these used 21 vCPU-minutes."]}}